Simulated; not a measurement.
{"formula": "Y", "space_group": "Fmm2", "property": "Bader charges", "method": {"name": "r²SCAN, with Bader's analysis of the density", "program": "our DFT code", "known_error": "In our tests on over 100 crystals, our DFT code's and VASP's mean charges of an element differed by 0.01 e in the median, and by about 0.3 e at most, in perchlorates, where our DFT code's match a calculation with all the electrons."}, "notes": ["A Bader charge is not an oxidation state: in a salt it's usually smaller, and in an alloy it also counts how the atoms share the space.", "Our own script averages the atoms' charges, and gives any maximum of the density on a bond between two like atoms of a non-metal or metalloid to those atoms."], "caution": "Some of these results are doubtful; see the notes after them.", "structure": {"cell": {"a": 3.691, "b": 17.63, "c": 6.181}, "sites": [["Y", "4a", 0, 0, 0], ["Y", "8c", 0, 0.1641, 0.3399]], "relaxed_in": "r²SCAN", "starting_structure": "a calculated one from the Open Quantum Materials Database"}, "values": {"mean_charges_e": null}, "ground_state": {"method": "r²SCAN", "program": "our DFT code", "energy_above_hull_meV_per_atom": 49, "magnetic_order": "antiferromagnetic"}, "notes_on_the_results": {"notes": ["A run for this analysis departs from the ground state's: a moment differs by 0.49 μB. So one of the two isn't converged, or they are in different states. For that reason its figures, which follow, don't count as the crystal's values.", "Bader charges, in e, as each element's mean: Y +0.05.", "The density has maxima away from the nuclei, whose 0.05 electrons per formula unit belong to no atom.", "The atoms' regions have mean volumes, in Å³, of: Y 33.0.", "The remaining notes are on the crystal's structure and ground state.", "Another structure of this formula, a measured one (COD 9010984) in space group P6_3/mmc, lies 49 meV per atom below the crystal.", "DFT often gives a metal weak moments that the real one lacks, so this one's may not be real.", "In its magnetic order, a distortion shifts atoms by up to 0.01 Å, which is averaged out in the structure that is given."]}, "run_times": {"this_property": ["Our DFT code, r²SCAN single point with Bader charges (12 atoms, 576 k-points, spin-polarised): 10 min on 16 vCPUs (AMD EPYC)."]}}